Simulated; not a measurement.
{"formula": "LiTl3Sb2Se6", "space_group": "C2/m", "property": "relaxed structure and formation energy", "method": {"name": "r²SCAN+rVV10", "program": "our DFT code"}, "notes": ["A learned potential took the relaxation's first steps, and DFT finished it. No distortion of lower symmetry was looked for, except any that an order of spins or orbitals brings, so the crystal may be unstable against one.", "The values with spin–orbit coupling rest on a further run, with no atom moved. All the others leave it out. In our tests on six compounds, our DFT code and VASP differed by 0.01 eV per atom on average in the coupling's effect on the formation energy.", "The hull is built from a list of measured and predicted phases of these elements, in the same method. Most of those were relaxed by a learned potential and then loosely by DFT, which in a few left the potential's cell as it was.", "Without spin–orbit coupling, which lowers free atoms of Tl, Pb, Bi and Po, the cohesive energy is too high.", "The states at the Fermi level are averaged over about 0.1 eV.", "A label such as Tl1 counts that element's sites, in the structure's order.", "The formation energy is relative to bcc Li, hcp Tl, rhombohedral Sb and trigonal Se.", "Our list of phases has no other structure of this formula, so none was compared."], "values": {"formation_energy_eV_per_atom": -0.473, "energy_above_hull_meV_per_atom": 26, "cohesive_energy_eV_per_atom": 3.01, "band_gap_eV": 0.0, "states_at_fermi_level_per_eV_per_atom": 0.39, "unenhanced_sommerfeld_coefficient_mJ_per_K2_per_mol_of_atoms": 0.91, "density_g_per_cm3": 7.16, "volume_Å3_per_atom": 25.86, "magnetic_order": "none", "formation_energy_with_spin_orbit_eV_per_atom": -0.443, "band_gap_with_spin_orbit_eV": 0.0, "states_at_fermi_level_with_spin_orbit_per_eV_per_atom": 0.38, "dimensions_of_bonding": 3, "is_polar": false, "nearest_neighbours_Å": {"Li–Se": 2.77, "Sb–Se": 2.8, "Tl–Se": 3.08}, "neighbours": {"Li": "6 Se (2 at 2.77 and 4 at 2.86 Å) [LiSe₆ octahedron]", "Tl1": "6 Se (4 at 3.08 and 2 at 3.15 Å) [TlSe₆ octahedron, angles 82 to 98°]", "Tl2": "6 Se (2 at 3.08, 2 at 3.10 and 2 at 3.12 Å) [TlSe₆ octahedron, angles 82 to 100°]", "Sb": "6 Se (2 at 2.80, 2 at 2.83 and 2 at 2.86 Å) [SbSe₆ octahedron, angles 86 to 93°]", "Se1": "1 Li at 2.77 Å, 2 Sb at 2.80 Å and 3 Tl (2 at 3.10 and 1 at 3.15 Å)", "Se2": "2 Sb at 2.83 and 2.86 Å, 1 Li at 2.86 Å and 3 Tl (2 at 3.08 and 1 at 3.12 Å)"}, "shortest_distances_of_other_pairs_Å": {"Tl–Tl": 3.99}, "lowest_mixture_of_other_formulas": [{"formula": "TlSbSe2", "space_group": "P2_1/m", "share_of_atoms": 0.667, "formation_energy_eV_per_atom": -0.389, "structure_is_from": "the Materials Project"}, {"formula": "TlSe", "space_group": "I4/mcm", "share_of_atoms": 0.167, "formation_energy_eV_per_atom": -0.371, "structure_is_from": "the Materials Project"}, {"formula": "Li2Se", "space_group": "Fm-3m", "share_of_atoms": 0.125, "formation_energy_eV_per_atom": -1.42, "structure_is_from": "the Materials Project"}, {"formula": "Se", "share_of_atoms": 0.042}], "energy_above_that_mixture_meV_per_atom": 26}, "structure": {"cell": {"a": 7.073, "b": 12.307, "c": 7.505, "beta": 108.17}, "sites": [["Li", "2a", 0, 0, 0], ["Tl", "2d", 0, 0.5, 0.5], ["Tl", "4h", 0, 0.1622, 0.5], ["Sb", "4g", 0, 0.3338, 0], ["Se", "4i", 0.261, 0, 0.7902], ["Se", "8j", 0.2421, 0.167, 0.2227]], "relaxed_in": "r²SCAN+rVV10", "before_relaxation": {"source": "a calculated one from the Alexandria database", "space_group": "C2/m", "cell": {"a": 7.205, "b": 12.479, "c": 7.568, "beta": 108.26}, "sites": [["Li", "2a", 0, 0, 0], ["Tl", "2d", 0, 0.5, 0.5], ["Tl", "4h", 0, 0.1644, 0.5], ["Sb", "4g", 0, 0.3343, 0], ["Se", "4i", 0.2622, 0, 0.7901], ["Se", "8j", 0.241, 0.1663, 0.2204]]}}, "notes_on_the_results": {"notes": ["Through its 6 Se, Li shares edges with 6 Tl and 6 Sb, and corners with 6 Tl. Through its 6 Se, each Tl shares edges with 2 Li, 6 Tl and 4 Sb, and corners with 2 Li and 4 Sb. Through its 6 Se, Sb shares edges with 3 Li, 6 Tl and 3 Sb, and corners with 6 Tl.", "No moments survive from a start with parallel spins."], "on_the_method": {"known_error": "On compounds with a large volume per atom in our tests, it missed measured formation enthalpies by 0.06 eV per atom and volumes by 1.7% on average. Its competing phases and elements may have used any of our builds. Put on one zero, their energies agreed within 0.13 meV per atom in nine of ten, but about one magnetic run in fifty ended in another state."}}, "run_times": {"relaxation_and_ground_state": ["The learned potential PET-MAD, first guess at the structure, which DFT may not use (12 atoms): 11 s on 4 vCPUs (Intel Xeon).", "Our DFT code, r²SCAN+rVV10 single point (12 atoms, 30 k-points, spin-polarised): 21 s on 4 vCPUs (Intel Xeon).", "Our DFT code, r²SCAN+rVV10 single point, 3 runs (12 atoms): from 9 s (108 k-points, spin-polarised, light settings) to 25 s (288 k-points) on 16 vCPUs (Intel Xeon), summing to 44 s.", "Our DFT code, r²SCAN+rVV10 relaxation, 2 runs (12 atoms): 30 s (288 k-points, 5 steps) and 32 s (135 k-points, 8 steps) on 16 vCPUs (Intel Xeon).", "Our DFT code, r²SCAN+rVV10 single point with band energies (12 atoms, 160 k-points, bands at 227 k-points): 41 s on 16 vCPUs (Intel Xeon).", "Our DFT code, r²SCAN+rVV10 single point with density of states (12 atoms, 4×4×4 k-mesh, 8×8×8 k-mesh for the density of states): 13 s on 16 vCPUs (Intel Xeon).", "Our DFT code, r²SCAN+rVV10+SOC single point with density of states (12 atoms, 4×4×4 k-mesh, 8×8×8 k-mesh for the density of states): 68 s on 16 vCPUs (Intel Xeon).", "Together these used 63 vCPU-minutes."]}}